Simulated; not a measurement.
{"formula": "Zr2TiNi2Pd2As4", "space_group": "Pm", "property": "relaxed structure and formation energy", "method": {"name": "r²SCAN", "program": "dft", "known_error": "On compounds other than oxides and halides in our tests, it missed measured formation enthalpies by 0.06 eV per atom and volumes by 1.6% on average. Its competing phases and elements may have used any of our builds. Put on one zero, their energies agreed within 0.13 meV per atom in nine of ten, but about one magnetic run in fifty ended in another state."}, "notes": ["A learned potential took the relaxation's first steps, and DFT finished it. No distortion of lower symmetry was looked for, except any that an order of spins or orbitals brings, so the crystal may be unstable against one.", "The hull is built from a list of measured and predicted phases of these elements, in the same method. Most of those were relaxed by a learned potential and then loosely by DFT, which in a few left the potential's cell as it was.", "In our tests the cohesive energies of 22 transition metals missed by 0.4 eV per atom on average, and a compound carries its elements' errors in proportion.", "The states at the Fermi level are averaged over about 0.1 eV.", "A label such as Zr1 counts that element's sites, in the structure's order.", "The formation energy is relative to ω-Zr (lower in r²SCAN than its usual form), ω-Ti (lower in r²SCAN than its usual form), ferromagnetic fcc Ni, fcc Pd (ferromagnetic in r²SCAN, unlike the real metal; the moments lower that metal by about 10 meV per Pd atom) and black As (not its usual form).", "Our list of phases has no other structure of this formula, so none was compared."], "structure": {"cell": {"a": 6.43, "b": 3.811, "c": 7.493, "beta": 91.35}, "sites": [["Zr", "1a", 0, 0, 0], ["Zr", "1b", 0.0712, 0.5, 0.3808], ["Ti", "1a", 0.5036, 0, 0.8836], ["Ni", "1b", 0.167, 0.5, 0.7505], ["Ni", "1b", 0.6821, 0.5, 0.1297], ["Pd", "1a", 0.3864, 0, 0.2683], ["Pd", "1a", 0.8968, 0, 0.6274], ["As", "1a", 0.3036, 0, 0.5942], ["As", "1a", 0.7739, 0, 0.3044], ["As", "1b", 0.3014, 0.5, 0.0524], ["As", "1b", 0.7646, 0.5, 0.8171]], "relaxed_in": "r²SCAN", "before_relaxation": {"source": "a calculated one from the Open Quantum Materials Database", "space_group": "Pm", "cell": {"a": 6.431, "b": 3.827, "c": 7.54, "beta": 91.02}, "sites": [["Zr", "1a", 0, 0, 0], ["Zr", "1b", 0.0737, 0.5, 0.3771], ["Ti", "1a", 0.5043, 0, 0.8801], ["Ni", "1b", 0.1749, 0.5, 0.7462], ["Ni", "1b", 0.6835, 0.5, 0.1306], ["Pd", "1a", 0.3896, 0, 0.2621], ["Pd", "1a", 0.8989, 0, 0.6274], ["As", "1a", 0.3104, 0, 0.5885], ["As", "1a", 0.7753, 0, 0.3069], ["As", "1b", 0.3025, 0.5, 0.0487], ["As", "1b", 0.7661, 0.5, 0.8163]]}}, "values": {"formation_energy_eV_per_atom": -0.845, "energy_above_hull_meV_per_atom": 26, "cohesive_energy_eV_per_atom": 4.94, "band_gap_eV": 0.0, "states_at_fermi_level_per_eV_per_atom": 0.12, "unenhanced_sommerfeld_coefficient_mJ_per_K2_per_mol_of_atoms": 0.29, "density_g_per_cm3": 7.78, "volume_Å3_per_atom": 16.69, "magnetic_order": "none", "dimensions_of_bonding": 3, "is_polar": true, "nearest_neighbours_Å": {"Ni–As": 2.38, "Pd–As": 2.5, "Ti–As": 2.5, "Zr–As": 2.73}, "neighbours": {"Zr1": "5 As (1 at 2.73, 2 at 2.74 and 2 at 2.78 Å), 2 Pd at 2.85 and 3.16 Å, 4 Ni (2 at 2.89 and 2 at 2.97 Å), 2 Ti at 3.29 and 3.37 Å and 2 Zr at 3.45 Å [1 more As at 3.65 Å]", "Zr2": "5 As (2 at 2.75, 2 at 2.88 and 1 at 2.90 Å), 2 Ni at 2.82 and 3.09 Å, 4 Pd (2 at 2.90 and 2 at 2.92 Å) and 2 Zr at 3.45 Å", "Ti": "5 As (1 at 2.50, 2 at 2.60 and 2 at 2.65 Å), 4 Ni (2 at 2.87 and 2 at 3.03 Å), 2 Pd at 3.00 and 3.21 Å and 2 Zr at 3.29 and 3.37 Å [1 more As at 3.56 Å]", "Ni1": "4 As (1 at 2.40, 2 at 2.41 and 1 at 2.65 Å), 2 Pd at 2.73 Å, 3 Zr (1 at 2.82 and 2 at 2.89 Å) and 2 Ti at 3.03 Å [NiAs₄ tetrahedron, uneven bonds, angles 99 to 117°]", "Ni2": "4 As (2 at 2.38, 1 at 2.41 and 1 at 2.50 Å), 2 Ti at 2.87 Å, 2 Pd at 2.90 Å and 3 Zr (2 at 2.97 and 1 at 3.09 Å) [NiAs₄ tetrahedron, angles 91 to 118°]", "Pd1": "4 As (1 at 2.50, 1 at 2.51 and 2 at 2.55 Å), 2 Ni at 2.90 Å, 3 Zr (2 at 2.92 and 1 at 3.16 Å) and 1 Ti at 3.00 Å", "Pd2": "4 As (1 at 2.53, 2 at 2.54 and 1 at 2.63 Å), 2 Ni at 2.73 Å, 3 Zr (1 at 2.85 and 2 at 2.90 Å) and 1 Ti at 3.21 Å [PdAs₄ tetrahedron, angles 97 to 116°]", "As1": "2 Ni at 2.41 Å, 1 Ti at 2.50 Å, 2 Pd at 2.51 and 2.63 Å and 2 Zr at 2.88 Å", "As2": "2 Ni at 2.38 Å, 2 Pd at 2.50 and 2.53 Å and 3 Zr (1 at 2.73 and 2 at 2.75 Å)", "As3": "2 Ni at 2.40 and 2.50 Å, 2 Pd at 2.55 Å, 2 Ti at 2.65 Å and 3 Zr (2 at 2.74 and 1 at 2.90 Å)", "As4": "2 Ni at 2.41 and 2.65 Å, 2 Pd at 2.54 Å, 2 Ti at 2.60 Å and 2 Zr at 2.78 Å"}, "shortest_distances_of_other_pairs_Å": {"Ti–Ti": 3.81, "Ni–Ni": 3.81, "Pd–Pd": 3.81}, "lowest_mixture_of_other_formulas": [{"formula": "Zr3Pd4As4", "space_group": "Pm", "share_of_atoms": 0.485, "formation_energy_eV_per_atom": -0.934, "structure_is_from": "OQMD"}, {"formula": "Ti3Ni4As4", "space_group": "Pm", "share_of_atoms": 0.333, "formation_energy_eV_per_atom": -0.76, "structure_is_from": "OQMD"}, {"formula": "Zr2Ni3As3", "space_group": "Pnma", "share_of_atoms": 0.147, "formation_energy_eV_per_atom": -0.861, "structure_is_from": "OQMD"}, {"formula": "Zr2NiAs2", "space_group": "P6_3/mmc", "share_of_atoms": 0.028, "formation_energy_eV_per_atom": -1.142, "structure_is_from": "the Materials Project"}, {"formula": "ZrPd3", "space_group": "P6_3/mmc", "share_of_atoms": 0.007, "formation_energy_eV_per_atom": -0.847, "structure_is_from": "the Materials Project"}], "energy_above_that_mixture_meV_per_atom": 26}, "notes_on_the_results": {"notes": ["Through its 5 As, Zr1 shares edges with 4 Zr, 2 Ti, 4 Ni and 2 Pd, and corners with 4 Ti, 2 Ni and 6 Pd. Through its 5 As, Zr2 shares edges with 4 Zr, 2 Ni and 4 Pd, and corners with 4 Ti, 6 Ni and 2 Pd. Through its 5 As, Ti shares edges with 2 Zr, 2 Ti, 4 Ni and 2 Pd, and corners with 8 Zr, 2 Ni and 6 Pd. Through its 4 As, Ni1 shares edges with 3 Zr, 2 Ti and 2 Pd, and corners with 3 Zr, 2 Ti, 4 Ni (Ni–As–Ni 104 to 123°) and 4 Pd. Through its 4 As, Ni2 shares edges with 3 Zr, 2 Ti and 2 Pd, and corners with 5 Zr, 4 Ni (Ni–As–Ni 106 to 123°) and 4 Pd. Through its 4 As, Pd1 shares edges with 3 Zr, 1 Ti and 2 Ni, and corners with 5 Zr, 3 Ti, 4 Ni and 4 Pd (Pd–As–Pd 97 to 113°). Through its 4 As, Pd2 shares edges with 3 Zr, 1 Ti and 2 Ni, and corners with 3 Zr, 3 Ti, 4 Ni and 4 Pd (Pd–As–Pd 97 to 113°).", "No lower state came from starting with parallel or opposed spins.", "It has no gap, as the valence and conduction bands overlap, by at least 0.28 eV."]}, "run_times": {"relaxation_and_ground_state": ["The learned potential PET-OMat, first guess at the structure, which DFT may not use (11 atoms): 8 s on 4 vCPUs (Intel Xeon).", "r²SCAN single point, 4 runs (11 atoms): from 19 s (192 k-points, light settings) to 27 s (54 k-points, spin-polarised) on 4 vCPUs (AMD EPYC), summing to 87 s.", "r²SCAN single point, 8 runs: from 19 s (11 atoms, 192 k-points, spin-polarised, light settings) to 87 s (22 atoms, 96 k-points, spin-polarised, light settings) on 16 vCPUs (Intel Xeon), summing to 5.4 min.", "r²SCAN relaxation (11 atoms, 210 k-points, 5 steps): 32 s on 16 vCPUs (Intel Xeon).", "r²SCAN single point with band energies, 2 runs (11 atoms, 240 k-points): 47 s (bands at 334 k-points) and 2.7 min (bands at 1,147 k-points) on 16 vCPUs (Intel Xeon).", "r²SCAN single point with band energies (11 atoms, 240 k-points, bands at 20 k-points): 63 s on 4 vCPUs (Intel Xeon).", "Together these used 2.7 vCPU-hours."]}}